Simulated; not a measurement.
{"material": "amorphous Hf₀.₉Sr₀.₁O₁.₉ on 4H-SiC", "family": "amorphous insulators on GaN and silicon carbide", "design": {"channel": "4H-SiC", "host": "Hf", "guest": "Sr", "share": 0.1, "nitrogen": 0}, "what": "one periodic stack of amorphous Hf₀.₉Sr₀.₁O₁.₉ and 4H-SiC(0001), with two interfaces", "formula": "Hf29Sr3C120H24O73Si120", "method": "Quenched from the melt with the learned potential PET-MAD, and partly relaxed in r²SCAN with the channel's inner planes held. The barriers use this stack's line-up, HSE06 edges for the channel, and dielectric-dependent PBE0 edges for the vibrating glass. The channel is two mirrored halves, whose backs are capped with hydrogen and face each other across a gap.", "check_against_measurements": {"summary": "Barriers for holes were compared with 18 photoemission values from three groups, mostly of simple oxides on GaN. A change of insulator within one group's values was 0.63 eV off, against 1.03 eV for predicting no change, but among the metal oxides alone it was hardly better than predicting no change. Barriers for electrons failed the same check (1.6 eV off, no better than no change), and oxynitrides, the interface's own dipole and the other properties are unchecked.", "properties": {"barrier for holes": {"bar": "missed, with an error in a change of 0.63 eV, where 0.5 was allowed and predicting no change gives 1.03", "least_change_taken_as_resolved": "0.65 eV"}}, "failed": {"barrier for electrons": "an error in a change of 1.63 eV, against a bar of 0.50 and 1.60 for predicting no change"}}, "known_limit": "Against 12 measured cases on GaN and SiC, ten of this method's conduction edges were within about 0.8 eV, as often high as low. MgO's was about 3 eV too low, and that of an oxide of Al and Ti 1.5 eV too high. So a change in the barrier for electrons between insulators was no better than predicting none.", "caveats": ["By our own rule, a cell is partly crystallised if its cations' strongest Bragg peak is over half a perfect crystal's. Glassy ones have 0.15 to 0.4 of it, and some lie between.", "The hybrid's gaps of these glasses can miss those of real films by about 2 eV either way. Silica's is 9.9 eV against a measured 8.9 (Afanas'ev and Stesmans, 2000), and MgO's barriers on GaN are 2.3 eV for holes and 0.1 for electrons, against a measured 1.2 and 2.8 (Supardan and colleagues, 2019)."], "against_photoemission": "This very pair wasn't compared. In the check's HfO₂ on 4H-SiC, the insulator's conduction edge over the channel's valence edge is 0.23 eV above one group's measured value, and the barrier for holes is 0.57 eV above one group's measured value. This design may miss by another amount.", "quench_ps": 13.8, "partly_crystallised": false, "strongest_bragg_peak_of_the_cations": 0.435, "barriers_ev": {"electrons": 0.955, "holes": 2.036}, "r2scan_gap_at_one_k_point_ev": 2.975, "largest_force_left_ev_angstrom": 0.063, "structure_from_learned_potential": {"lattice_angstrom": [[9.228, 5.328, 0.0], [-9.228, 5.328, 0.0], [0.0, 0.0, 44.15]], "sites_fractional": [["Si", 0.0027, 0.4995, 0.6212], ["Si", 0.1701, 0.834, 0.6207], ["Si", 0.9986, 0.9992, 0.6212], ["Si", 0.1716, 0.3354, 0.6206], ["Si", 0.3363, 0.6702, 0.6194], ["Si", 0.3281, 0.16, 0.6205], ["Si", 0.5053, 0.5099, 0.6214], ["Si", 0.6677, 0.8354, 0.6212], ["Si", 0.5037, 0.0042, 0.6196], ["Si", 0.667, 0.3345, 0.6223], ["Si", 0.8358, 0.6669, 0.6215], ["Si", 0.8357, 0.1694, 0.6215], ["C", 0.167, 0.6666, 0.6067], ["C", 0.3346, 0.9995, 0.6056], ["C", 0.1655, 0.1661, 0.6066], ["C", 0.3366, 0.5034, 0.6063], ["C", 0.502, 0.8357, 0.606], ["C", 0.4987, 0.3344, 0.6089], ["C", 0.6718, 0.6705, 0.6064], ["C", 0.8341, 0.0021, 0.6073], ["C", 0.67, 0.1709, 0.6067], ["C", 0.8348, 0.4995, 0.6074], ["C", 0.0023, 0.8339, 0.6072], ["C", 0.0031, 0.3342, 0.6068], ["Si", 0.1664, 0.6665, 0.5636], ["Si", 0.3333, 0.9998, 0.5633], ["Si", 0.1661, 0.1664, 0.5637], ["Si", 0.334, 0.5006, 0.5636], ["Si", 0.5004, 0.8336, 0.5635], ["Si", 0.4998, 0.3335, 0.5646], ["Si", 0.6677, 0.6674, 0.5638], ["Si", 0.8334, 0.0004, 0.5641], ["Si", 0.6675, 0.1678, 0.5638], ["Si", 0.8334, 0.4996, 0.5641], ["Si", 0.0002, 0.8333, 0.564], ["Si", 0.0003, 0.3333, 0.5639], ["C", 0.1667, 0.5, 0.5495], ["C", 0.3333, 0.8333, 0.5495], ["C", 0.1667, 1.0, 0.5495], ["C", 0.3333, 0.3333, 0.5495], ["C", 0.5, 0.6667, 0.5495], ["C", 0.5, 0.1667, 0.5495], ["C", 0.6667, 0.5, 0.5495], ["C", 0.8333, 0.8333, 0.5495], ["C", 0.6667, 1.0, 0.5495], ["C", 0.8333, 0.3333, 0.5495], ["C", 0.0, 0.6667, 0.5495], ["C", 0.0, 0.1667, 0.5495], ["Si", 0.1667, 0.5, 0.5066], ["Si", 0.3333, 0.8333, 0.5066], ["Si", 0.1667, 1.0, 0.5066], ["Si", 0.3333, 0.3333, 0.5066], ["Si", 0.5, 0.6667, 0.5066], ["Si", 0.5, 0.1667, 0.5066], ["Si", 0.6667, 0.5, 0.5066], ["Si", 0.8333, 0.8333, 0.5066], ["Si", 0.6667, 1.0, 0.5066], ["Si", 0.8333, 0.3333, 0.5066], ["Si", 0.0, 0.6667, 0.5066], ["Si", 0.0, 0.1667, 0.5066], ["C", 0.1667, 0.6667, 0.4924], ["C", 0.3333, 0.0, 0.4924], ["C", 0.1667, 0.1667, 0.4924], ["C", 0.3333, 0.5, 0.4924], ["C", 0.5, 0.8333, 0.4924], ["C", 0.5, 0.3333, 0.4924], ["C", 0.6667, 0.6667, 0.4924], ["C", 0.8333, 0.0, 0.4924], ["C", 0.6667, 0.1667, 0.4924], ["C", 0.8333, 0.5, 0.4924], ["C", 0.0, 0.8333, 0.4924], ["C", 0.0, 0.3333, 0.4924], ["Si", 0.1667, 0.6667, 0.4496], ["Si", 0.3333, 0.0, 0.4496], ["Si", 0.1667, 0.1667, 0.4496], ["Si", 0.3333, 0.5, 0.4496], ["Si", 0.5, 0.8333, 0.4496], ["Si", 0.5, 0.3333, 0.4496], ["Si", 0.6667, 0.6667, 0.4496], ["Si", 0.8333, 0.0, 0.4496], ["Si", 0.6667, 0.1667, 0.4496], ["Si", 0.8333, 0.5, 0.4496], ["Si", 0.0, 0.8333, 0.4496], ["Si", 0.0, 0.3333, 0.4496], ["C", 1.0, 0.5, 0.4355], ["C", 0.1667, 0.8333, 0.4355], ["C", 0.0, 0.0, 0.4355], ["C", 0.1667, 0.3333, 0.4355], ["C", 0.3333, 0.6667, 0.4355], ["C", 0.3333, 0.1667, 0.4355], ["C", 0.5, 0.5, 0.4355], ["C", 0.6667, 0.8333, 0.4355], ["C", 0.5, 1.0, 0.4355], ["C", 0.6667, 0.3333, 0.4355], ["C", 0.8333, 0.6667, 0.4355], ["C", 0.8333, 0.1667, 0.4355], ["Si", 1.0, 0.5, 0.3926], ["Si", 0.1667, 0.8333, 0.3926], ["Si", 0.0, 0.0, 0.3926], ["Si", 0.1667, 0.3333, 0.3926], ["Si", 0.3333, 0.6667, 0.3926], ["Si", 0.3333, 0.1667, 0.3926], ["Si", 0.5, 0.5, 0.3926], ["Si", 0.6667, 0.8333, 0.3926], ["Si", 0.5, 1.0, 0.3926], ["Si", 0.6667, 0.3333, 0.3926], ["Si", 0.8333, 0.6667, 0.3926], ["Si", 0.8333, 0.1667, 0.3926], ["C", 0.1667, 0.6667, 0.3783], ["C", 0.3333, 0.0, 0.3783], ["C", 0.1667, 0.1667, 0.3783], ["C", 0.3333, 0.5, 0.3783], ["C", 0.5, 0.8333, 0.3783], ["C", 0.5, 0.3333, 0.3783], ["C", 0.6667, 0.6667, 0.3783], ["C", 0.8333, 0.0, 0.3783], ["C", 0.6667, 0.1667, 0.3783], ["C", 0.8333, 0.5, 0.3783], ["C", 0.0, 0.8333, 0.3783], ["C", 0.0, 0.3333, 0.3783], ["H", 0.1667, 0.6667, 0.3541], ["H", 0.3333, 0.0, 0.3541], ["H", 0.1667, 0.1667, 0.3541], ["H", 0.3333, 0.5, 0.3541], ["H", 0.5, 0.8333, 0.3541], ["H", 0.5, 0.3333, 0.3541], ["H", 0.6667, 0.6667, 0.3541], ["H", 0.8333, 0.0, 0.3541], ["H", 0.6667, 0.1667, 0.3541], ["H", 0.8333, 0.5, 0.3541], ["H", 0.0, 0.8333, 0.3541], ["H", 0.0, 0.3333, 0.3541], ["Si", 0.9982, 0.5022, 0.9995], ["Si", 0.1683, 0.8374, 0.0004], ["Si", 0.9969, 0.0014, 0.0006], ["Si", 0.1629, 0.3317, 0.0012], ["Si", 0.332, 0.6666, 0.9995], ["Si", 0.3327, 0.1677, 1.0], ["Si", 0.4979, 0.502, 0.0005], ["Si", 0.6672, 0.8356, 0.9992], ["Si", 0.497, 0.9999, 0.9992], ["Si", 0.6666, 0.3347, 0.9998], ["Si", 0.8306, 0.665, 0.0008], ["Si", 0.832, 0.168, 0.0005], ["C", 0.1662, 0.6689, 0.0135], ["C", 0.3331, 0.0018, 0.0147], ["C", 0.1648, 0.1656, 0.0142], ["C", 0.3313, 0.4998, 0.0147], ["C", 0.4998, 0.8341, 0.0132], ["C", 0.4992, 0.3353, 0.0136], ["C", 0.6657, 0.6681, 0.0139], ["C", 0.8316, 0.0007, 0.0146], ["C", 0.6641, 0.1666, 0.0137], ["C", 0.8322, 0.5011, 0.0147], ["C", 0.9981, 0.8335, 0.0137], ["C", 0.9981, 0.3353, 0.0142], ["Si", 0.1667, 0.6671, 0.0567], ["Si", 0.3335, 0.0003, 0.0571], ["Si", 0.1663, 0.1663, 0.0571], ["Si", 0.3331, 0.5, 0.0572], ["Si", 0.5001, 0.8336, 0.0565], ["Si", 0.4998, 0.3336, 0.0568], ["Si", 0.6665, 0.667, 0.057], ["Si", 0.8328, 1.0, 0.0572], ["Si", 0.666, 0.1665, 0.0567], ["Si", 0.8332, 0.5002, 0.0572], ["Si", 0.9997, 0.8333, 0.057], ["Si", 0.9996, 0.3339, 0.057], ["C", 0.1667, 0.5, 0.0712], ["C", 0.3333, 0.8333, 0.0712], ["C", 0.1667, 1.0, 0.0712], ["C", 0.3333, 0.3333, 0.0712], ["C", 0.5, 0.6667, 0.0712], ["C", 0.5, 0.1667, 0.0712], ["C", 0.6667, 0.5, 0.0712], ["C", 0.8333, 0.8333, 0.0712], ["C", 0.6667, 1.0, 0.0712], ["C", 0.8333, 0.3333, 0.0712], ["C", 0.0, 0.6667, 0.0712], ["C", 0.0, 0.1667, 0.0712], ["Si", 0.1667, 0.5, 0.1141], ["Si", 0.3333, 0.8333, 0.1141], ["Si", 0.1667, 1.0, 0.1141], ["Si", 0.3333, 0.3333, 0.1141], ["Si", 0.5, 0.6667, 0.1141], ["Si", 0.5, 0.1667, 0.1141], ["Si", 0.6667, 0.5, 0.1141], ["Si", 0.8333, 0.8333, 0.1141], ["Si", 0.6667, 1.0, 0.1141], ["Si", 0.8333, 0.3333, 0.1141], ["Si", 0.0, 0.6667, 0.1141], ["Si", 0.0, 0.1667, 0.1141], ["C", 0.1667, 0.6667, 0.1283], ["C", 0.3333, 0.0, 0.1283], ["C", 0.1667, 0.1667, 0.1283], ["C", 0.3333, 0.5, 0.1283], ["C", 0.5, 0.8333, 0.1283], ["C", 0.5, 0.3333, 0.1283], ["C", 0.6667, 0.6667, 0.1283], ["C", 0.8333, 0.0, 0.1283], ["C", 0.6667, 0.1667, 0.1283], ["C", 0.8333, 0.5, 0.1283], ["C", 0.0, 0.8333, 0.1283], ["C", 0.0, 0.3333, 0.1283], ["Si", 0.1667, 0.6667, 0.1711], ["Si", 0.3333, 0.0, 0.1711], ["Si", 0.1667, 0.1667, 0.1711], ["Si", 0.3333, 0.5, 0.1711], ["Si", 0.5, 0.8333, 0.1711], ["Si", 0.5, 0.3333, 0.1711], ["Si", 0.6667, 0.6667, 0.1711], ["Si", 0.8333, 0.0, 0.1711], ["Si", 0.6667, 0.1667, 0.1711], ["Si", 0.8333, 0.5, 0.1711], ["Si", 0.0, 0.8333, 0.1711], ["Si", 0.0, 0.3333, 0.1711], ["C", 1.0, 0.5, 0.1852], ["C", 0.1667, 0.8333, 0.1852], ["C", 0.0, 0.0, 0.1852], ["C", 0.1667, 0.3333, 0.1852], ["C", 0.3333, 0.6667, 0.1852], ["C", 0.3333, 0.1667, 0.1852], ["C", 0.5, 0.5, 0.1852], ["C", 0.6667, 0.8333, 0.1852], ["C", 0.5, 1.0, 0.1852], ["C", 0.6667, 0.3333, 0.1852], ["C", 0.8333, 0.6667, 0.1852], ["C", 0.8333, 0.1667, 0.1852], ["Si", 1.0, 0.5, 0.2281], ["Si", 0.1667, 0.8333, 0.2281], ["Si", 0.0, 0.0, 0.2281], ["Si", 0.1667, 0.3333, 0.2281], ["Si", 0.3333, 0.6667, 0.2281], ["Si", 0.3333, 0.1667, 0.2281], ["Si", 0.5, 0.5, 0.2281], ["Si", 0.6667, 0.8333, 0.2281], ["Si", 0.5, 1.0, 0.2281], ["Si", 0.6667, 0.3333, 0.2281], ["Si", 0.8333, 0.6667, 0.2281], ["Si", 0.8333, 0.1667, 0.2281], ["C", 0.1667, 0.6667, 0.2424], ["C", 0.3333, 0.0, 0.2424], ["C", 0.1667, 0.1667, 0.2424], ["C", 0.3333, 0.5, 0.2424], ["C", 0.5, 0.8333, 0.2424], ["C", 0.5, 0.3333, 0.2424], ["C", 0.6667, 0.6667, 0.2424], ["C", 0.8333, 0.0, 0.2424], ["C", 0.6667, 0.1667, 0.2424], ["C", 0.8333, 0.5, 0.2424], ["C", 0.0, 0.8333, 0.2424], ["C", 0.0, 0.3333, 0.2424], ["H", 0.1667, 0.6667, 0.2666], ["H", 0.3333, 0.0, 0.2666], ["H", 0.1667, 0.1667, 0.2666], ["H", 0.3333, 0.5, 0.2666], ["H", 0.5, 0.8333, 0.2666], ["H", 0.5, 0.3333, 0.2666], ["H", 0.6667, 0.6667, 0.2666], ["H", 0.8333, 0.0, 0.2666], ["H", 0.6667, 0.1667, 0.2666], ["H", 0.8333, 0.5, 0.2666], ["H", 0.0, 0.8333, 0.2666], ["H", 0.0, 0.3333, 0.2666], ["O", 0.2387, 0.8092, 0.8339], ["Sr", 0.5246, 0.1182, 0.7529], ["Hf", 0.8283, 0.4718, 0.9335], ["O", 0.4935, 0.6646, 0.9083], ["Hf", 0.1435, 0.9848, 0.6863], ["Hf", 0.1688, 0.7974, 0.7448], ["O", 0.985, 0.9948, 0.9628], ["Hf", 0.4547, 0.8769, 0.8137], ["O", 0.1701, 0.8564, 0.9628], ["O", 0.307, 0.1701, 0.8566], ["O", 0.5069, 0.4851, 0.8529], ["Hf", 0.9281, 0.3643, 0.7532], ["O", 0.9811, 0.6736, 0.9095], ["O", 0.5091, 0.17, 0.9049], ["O", 0.8315, 0.8415, 0.9148], ["O", 0.8379, 0.1808, 0.6588], ["O", 0.1595, 0.9896, 0.9094], ["O", 0.991, 0.1631, 0.901], ["O", 0.8652, 0.4864, 0.7192], ["O", 0.6721, 0.3362, 0.6601], ["Hf", 0.1803, 0.2239, 0.7564], ["O", 0.4975, 0.5182, 0.9627], ["O", 0.1665, 0.3361, 0.856], ["O", 0.0883, 0.5862, 0.762], ["O", 0.5142, 0.8359, 0.7094], ["O", 0.2251, 0.6785, 0.7128], ["O", 0.3333, 0.6762, 0.6573], ["O", 0.1984, 0.5084, 0.9033], ["O", 0.6672, 0.9935, 0.8026], ["Hf", 0.0069, 0.843, 0.9356], ["O", 0.123, 0.8556, 0.7828], ["O", 0.3096, 0.9715, 0.7129], ["Hf", 0.8724, 0.149, 0.8088], ["O", 0.19, 0.1375, 0.7935], ["O", 0.8273, 0.6626, 0.9619], ["O", 0.8384, 0.6586, 0.6585], ["O", 0.4263, 0.0507, 0.8056], ["O", 0.5334, 0.989, 0.857], ["Hf", 0.4826, 0.8408, 0.8908], ["Sr", 0.4169, 0.328, 0.6893], ["Hf", 0.3564, 0.5156, 0.8678], ["O", 0.1823, 0.8384, 0.6583], ["O", 0.6672, 0.4988, 0.9111], ["O", 0.8424, 0.3328, 0.905], ["O", 0.7506, 0.2033, 0.7222], ["O", 0.6425, 0.3188, 0.854], ["O", 0.3561, 0.3795, 0.9045], ["O", 0.4296, 0.7208, 0.8537], ["O", 0.8342, 0.1597, 0.9637], ["O", 0.7709, 0.7943, 0.7094], ["Hf", 0.8309, 0.6457, 0.7025], ["O", 0.6084, 0.4634, 0.7912], ["O", 0.9975, 0.9913, 0.6585], ["Hf", 0.0997, 0.1085, 0.8683], ["O", 0.3026, 0.1307, 0.6571], ["O", 0.3736, 0.8535, 0.7625], ["Hf", 0.0197, 0.3707, 0.8785], ["O", 0.9614, 0.0686, 0.8352], ["Hf", 0.6543, 0.6588, 0.9317], ["Hf", 0.825, 0.3302, 0.6862], ["O", 0.3196, 0.6587, 0.7994], ["Hf", 0.226, 0.9986, 0.8159], ["Sr", 0.8564, 0.0459, 0.7037], ["Hf", 0.6739, 0.1718, 0.8775], ["Hf", 0.1288, 0.7713, 0.8743], ["O", 0.9109, 0.5876, 0.8141], ["O", 0.2919, 0.4373, 0.7649], ["Hf", 0.571, 0.6948, 0.6929], ["O", 0.9614, 0.1861, 0.7636], ["O", 0.6607, 0.8348, 0.6577], ["Hf", 0.1855, 0.4962, 0.6859], ["O", 0.5454, 0.6857, 0.7565], ["O", 0.7496, 0.2902, 0.7811], ["O", 0.1632, 0.3293, 0.9642], ["O", 0.0067, 0.382, 0.8016], ["O", 0.0781, 0.9086, 0.8537], ["O", 0.3914, 0.2702, 0.7442], ["O", 0.8453, 0.238, 0.8494], ["Hf", 0.3713, 0.859, 0.6849], ["O", 0.0691, 0.5617, 0.8585], ["Hf", 0.4831, 0.3258, 0.8798], ["Hf", 0.1042, 0.595, 0.8098], ["O", 0.4796, 0.9958, 0.9622], ["Hf", 0.7299, 0.4116, 0.8131], ["Hf", 0.3517, 0.6537, 0.7519], ["O", 0.6788, 0.346, 0.9632], ["Hf", 0.5084, 0.4823, 0.7568], ["O", 0.9857, 0.5055, 0.9628], ["O", 0.3359, 0.1638, 0.963], ["O", 0.618, 0.5239, 0.7165], ["O", 0.0086, 0.4906, 0.6591], ["O", 0.1878, 0.3486, 0.6577], ["O", 0.0255, 0.3573, 0.7122], ["Hf", 0.3011, 0.4836, 0.9384], ["O", 0.5157, 0.5365, 0.6579], ["O", 0.6804, 0.8369, 0.9617], ["O", 0.3079, 0.8499, 0.9024], ["O", 0.6727, 0.0081, 0.9067], ["Hf", 0.3561, 0.0337, 0.9343], ["O", 0.1274, 0.1191, 0.7154], ["O", 0.0281, 0.8073, 0.7149], ["Hf", 0.8425, 0.034, 0.9327], ["O", 0.3621, 0.5288, 0.7097], ["O", 0.5033, 0.0073, 0.6563], ["O", 0.3276, 0.6529, 0.9629]]}, "structure_after_r2scan": {"lattice_angstrom": [[9.228, 5.328, 0.0], [-9.228, 5.328, 0.0], [0.0, 0.0, 44.15]], "sites_fractional": [["Si", 0.0025, 0.4983, 0.621], ["Si", 0.1695, 0.8328, 0.6206], ["Si", 0.9981, 0.9976, 0.621], ["Si", 0.1708, 0.334, 0.6203], ["Si", 0.3357, 0.6687, 0.6192], ["Si", 0.3271, 0.1587, 0.6203], ["Si", 0.504, 0.5081, 0.6211], ["Si", 0.6674, 0.834, 0.621], ["Si", 0.5031, 0.0026, 0.6194], ["Si", 0.6667, 0.333, 0.6221], ["Si", 0.8354, 0.6655, 0.6215], ["Si", 0.8352, 0.1683, 0.6211], ["C", 0.1667, 0.6656, 0.6066], ["C", 0.3343, 0.9986, 0.6055], ["C", 0.1649, 0.165, 0.6064], ["C", 0.336, 0.5022, 0.6061], ["C", 0.5017, 0.8344, 0.6059], ["C", 0.4981, 0.3331, 0.609], ["C", 0.6713, 0.669, 0.6065], ["C", 0.8337, 0.0009, 0.6071], ["C", 0.6692, 0.1695, 0.6065], ["C", 0.8344, 0.4985, 0.6075], ["C", 0.0016, 0.8323, 0.6071], ["C", 0.0027, 0.3332, 0.6066], ["Si", 0.1662, 0.6663, 0.5637], ["Si", 0.3332, 0.9995, 0.5634], ["Si", 0.1659, 0.1662, 0.5637], ["Si", 0.3339, 0.5005, 0.5636], ["Si", 0.5003, 0.8333, 0.5635], ["Si", 0.4996, 0.3332, 0.5646], ["Si", 0.6677, 0.6672, 0.5639], ["Si", 0.8334, 0.0002, 0.5641], ["Si", 0.6673, 0.1675, 0.5638], ["Si", 0.8335, 0.4994, 0.5642], ["Si", 0.0001, 0.8329, 0.564], ["Si", 0.0003, 0.3332, 0.5639], ["C", 0.1667, 0.5, 0.5495], ["C", 0.3333, 0.8333, 0.5495], ["C", 0.1667, 1.0, 0.5495], ["C", 0.3333, 0.3333, 0.5495], ["C", 0.5, 0.6667, 0.5495], ["C", 0.5, 0.1667, 0.5495], ["C", 0.6667, 0.5, 0.5495], ["C", 0.8333, 0.8333, 0.5495], ["C", 0.6667, 1.0, 0.5495], ["C", 0.8333, 0.3333, 0.5495], ["C", 0.0, 0.6667, 0.5495], ["C", 0.0, 0.1667, 0.5495], ["Si", 0.1667, 0.5, 0.5066], ["Si", 0.3333, 0.8333, 0.5066], ["Si", 0.1667, 1.0, 0.5066], ["Si", 0.3333, 0.3333, 0.5066], ["Si", 0.5, 0.6667, 0.5066], ["Si", 0.5, 0.1667, 0.5066], ["Si", 0.6667, 0.5, 0.5066], ["Si", 0.8333, 0.8333, 0.5066], ["Si", 0.6667, 1.0, 0.5066], ["Si", 0.8333, 0.3333, 0.5066], ["Si", 0.0, 0.6667, 0.5066], ["Si", 0.0, 0.1667, 0.5066], ["C", 0.1667, 0.6667, 0.4924], ["C", 0.3333, 0.0, 0.4924], ["C", 0.1667, 0.1667, 0.4924], ["C", 0.3333, 0.5, 0.4924], ["C", 0.5, 0.8333, 0.4924], ["C", 0.5, 0.3333, 0.4924], ["C", 0.6667, 0.6667, 0.4924], ["C", 0.8333, 0.0, 0.4924], ["C", 0.6667, 0.1667, 0.4924], ["C", 0.8333, 0.5, 0.4924], ["C", 0.0, 0.8333, 0.4924], ["C", 0.0, 0.3333, 0.4924], ["Si", 0.1667, 0.6667, 0.4496], ["Si", 0.3333, 0.0, 0.4496], ["Si", 0.1667, 0.1667, 0.4496], ["Si", 0.3333, 0.5, 0.4496], ["Si", 0.5, 0.8333, 0.4496], ["Si", 0.5, 0.3333, 0.4496], ["Si", 0.6667, 0.6667, 0.4496], ["Si", 0.8333, 0.0, 0.4496], ["Si", 0.6667, 0.1667, 0.4496], ["Si", 0.8333, 0.5, 0.4496], ["Si", 0.0, 0.8333, 0.4496], ["Si", 0.0, 0.3333, 0.4496], ["C", 1.0, 0.5, 0.4355], ["C", 0.1667, 0.8333, 0.4355], ["C", 0.0, 0.0, 0.4355], ["C", 0.1667, 0.3333, 0.4355], ["C", 0.3333, 0.6667, 0.4355], ["C", 0.3333, 0.1667, 0.4355], ["C", 0.5, 0.5, 0.4355], ["C", 0.6667, 0.8333, 0.4355], ["C", 0.5, 1.0, 0.4355], ["C", 0.6667, 0.3333, 0.4355], ["C", 0.8333, 0.6667, 0.4355], ["C", 0.8333, 0.1667, 0.4355], ["Si", 1.0, 0.5, 0.3926], ["Si", 0.1667, 0.8333, 0.3926], ["Si", 0.0, 0.0, 0.3926], ["Si", 0.1667, 0.3333, 0.3926], ["Si", 0.3333, 0.6667, 0.3926], ["Si", 0.3333, 0.1667, 0.3926], ["Si", 0.5, 0.5, 0.3926], ["Si", 0.6667, 0.8333, 0.3926], ["Si", 0.5, 1.0, 0.3926], ["Si", 0.6667, 0.3333, 0.3926], ["Si", 0.8333, 0.6667, 0.3926], ["Si", 0.8333, 0.1667, 0.3926], ["C", 0.1667, 0.6667, 0.3783], ["C", 0.3333, 0.0, 0.3783], ["C", 0.1667, 0.1667, 0.3783], ["C", 0.3333, 0.5, 0.3783], ["C", 0.5, 0.8333, 0.3783], ["C", 0.5, 0.3333, 0.3783], ["C", 0.6667, 0.6667, 0.3783], ["C", 0.8333, 0.0, 0.3783], ["C", 0.6667, 0.1667, 0.3783], ["C", 0.8333, 0.5, 0.3783], ["C", 0.0, 0.8333, 0.3783], ["C", 0.0, 0.3333, 0.3783], ["H", 0.1667, 0.6667, 0.3541], ["H", 0.3333, 0.0, 0.3541], ["H", 0.1667, 0.1667, 0.3541], ["H", 0.3333, 0.5, 0.3541], ["H", 0.5, 0.8333, 0.3541], ["H", 0.5, 0.3333, 0.3541], ["H", 0.6667, 0.6667, 0.3541], ["H", 0.8333, 0.0, 0.3541], ["H", 0.6667, 0.1667, 0.3541], ["H", 0.8333, 0.5, 0.3541], ["H", 0.0, 0.8333, 0.3541], ["H", 0.0, 0.3333, 0.3541], ["Si", 0.9977, 0.5004, 0.9995], ["Si", 0.1682, 0.8356, 0.0006], ["Si", 0.9971, 0.0005, 0.0005], ["Si", 0.1629, 0.3306, 0.0009], ["Si", 0.3314, 0.6648, 0.9993], ["Si", 0.3324, 0.1661, 0.9997], ["Si", 0.4972, 0.5003, 0.0003], ["Si", 0.6668, 0.834, 0.9991], ["Si", 0.4973, 0.9982, 0.9994], ["Si", 0.6661, 0.3329, 0.9997], ["Si", 0.8299, 0.6629, 0.0009], ["Si", 0.8319, 0.1665, 0.0002], ["C", 0.166, 0.6673, 0.0135], ["C", 0.3331, 0.0006, 0.0147], ["C", 0.1651, 0.1648, 0.0141], ["C", 0.331, 0.4985, 0.0145], ["C", 0.4994, 0.8322, 0.0131], ["C", 0.4989, 0.3339, 0.0134], ["C", 0.6652, 0.6665, 0.0138], ["C", 0.8316, 0.9995, 0.0145], ["C", 0.6644, 0.1654, 0.0137], ["C", 0.8318, 0.4994, 0.0147], ["C", 0.9978, 0.8322, 0.0136], ["C", 0.9981, 0.3338, 0.0141], ["Si", 0.1667, 0.6667, 0.0566], ["Si", 0.3335, 0.0001, 0.0571], ["Si", 0.1664, 0.1661, 0.057], ["Si", 0.3329, 0.4997, 0.0571], ["Si", 0.5, 0.8331, 0.0564], ["Si", 0.4997, 0.3333, 0.0567], ["Si", 0.6663, 0.6666, 0.0569], ["Si", 0.8327, 0.9998, 0.057], ["Si", 0.6661, 0.1662, 0.0567], ["Si", 0.833, 0.4998, 0.0571], ["Si", 0.9995, 0.833, 0.0569], ["Si", 0.9995, 0.3336, 0.0569], ["C", 0.1667, 0.5, 0.0712], ["C", 0.3333, 0.8333, 0.0712], ["C", 0.1667, 1.0, 0.0712], ["C", 0.3333, 0.3333, 0.0712], ["C", 0.5, 0.6667, 0.0712], ["C", 0.5, 0.1667, 0.0712], ["C", 0.6667, 0.5, 0.0712], ["C", 0.8333, 0.8333, 0.0712], ["C", 0.6667, 1.0, 0.0712], ["C", 0.8333, 0.3333, 0.0712], ["C", 0.0, 0.6667, 0.0712], ["C", 0.0, 0.1667, 0.0712], ["Si", 0.1667, 0.5, 0.1141], ["Si", 0.3333, 0.8333, 0.1141], ["Si", 0.1667, 1.0, 0.1141], ["Si", 0.3333, 0.3333, 0.1141], ["Si", 0.5, 0.6667, 0.1141], ["Si", 0.5, 0.1667, 0.1141], ["Si", 0.6667, 0.5, 0.1141], ["Si", 0.8333, 0.8333, 0.1141], ["Si", 0.6667, 1.0, 0.1141], ["Si", 0.8333, 0.3333, 0.1141], ["Si", 0.0, 0.6667, 0.1141], ["Si", 0.0, 0.1667, 0.1141], ["C", 0.1667, 0.6667, 0.1283], ["C", 0.3333, 0.0, 0.1283], ["C", 0.1667, 0.1667, 0.1283], ["C", 0.3333, 0.5, 0.1283], ["C", 0.5, 0.8333, 0.1283], ["C", 0.5, 0.3333, 0.1283], ["C", 0.6667, 0.6667, 0.1283], ["C", 0.8333, 0.0, 0.1283], ["C", 0.6667, 0.1667, 0.1283], ["C", 0.8333, 0.5, 0.1283], ["C", 0.0, 0.8333, 0.1283], ["C", 0.0, 0.3333, 0.1283], ["Si", 0.1667, 0.6667, 0.1711], ["Si", 0.3333, 0.0, 0.1711], ["Si", 0.1667, 0.1667, 0.1711], ["Si", 0.3333, 0.5, 0.1711], ["Si", 0.5, 0.8333, 0.1711], ["Si", 0.5, 0.3333, 0.1711], ["Si", 0.6667, 0.6667, 0.1711], ["Si", 0.8333, 0.0, 0.1711], ["Si", 0.6667, 0.1667, 0.1711], ["Si", 0.8333, 0.5, 0.1711], ["Si", 0.0, 0.8333, 0.1711], ["Si", 0.0, 0.3333, 0.1711], ["C", 1.0, 0.5, 0.1852], ["C", 0.1667, 0.8333, 0.1852], ["C", 0.0, 0.0, 0.1852], ["C", 0.1667, 0.3333, 0.1852], ["C", 0.3333, 0.6667, 0.1852], ["C", 0.3333, 0.1667, 0.1852], ["C", 0.5, 0.5, 0.1852], ["C", 0.6667, 0.8333, 0.1852], ["C", 0.5, 1.0, 0.1852], ["C", 0.6667, 0.3333, 0.1852], ["C", 0.8333, 0.6667, 0.1852], ["C", 0.8333, 0.1667, 0.1852], ["Si", 1.0, 0.5, 0.2281], ["Si", 0.1667, 0.8333, 0.2281], ["Si", 0.0, 0.0, 0.2281], ["Si", 0.1667, 0.3333, 0.2281], ["Si", 0.3333, 0.6667, 0.2281], ["Si", 0.3333, 0.1667, 0.2281], ["Si", 0.5, 0.5, 0.2281], ["Si", 0.6667, 0.8333, 0.2281], ["Si", 0.5, 1.0, 0.2281], ["Si", 0.6667, 0.3333, 0.2281], ["Si", 0.8333, 0.6667, 0.2281], ["Si", 0.8333, 0.1667, 0.2281], ["C", 0.1667, 0.6667, 0.2424], ["C", 0.3333, 0.0, 0.2424], ["C", 0.1667, 0.1667, 0.2424], ["C", 0.3333, 0.5, 0.2424], ["C", 0.5, 0.8333, 0.2424], ["C", 0.5, 0.3333, 0.2424], ["C", 0.6667, 0.6667, 0.2424], ["C", 0.8333, 0.0, 0.2424], ["C", 0.6667, 0.1667, 0.2424], ["C", 0.8333, 0.5, 0.2424], ["C", 0.0, 0.8333, 0.2424], ["C", 0.0, 0.3333, 0.2424], ["H", 0.1667, 0.6667, 0.2666], ["H", 0.3333, 0.0, 0.2666], ["H", 0.1667, 0.1667, 0.2666], ["H", 0.3333, 0.5, 0.2666], ["H", 0.5, 0.8333, 0.2666], ["H", 0.5, 0.3333, 0.2666], ["H", 0.6667, 0.6667, 0.2666], ["H", 0.8333, 0.0, 0.2666], ["H", 0.6667, 0.1667, 0.2666], ["H", 0.8333, 0.5, 0.2666], ["H", 0.0, 0.8333, 0.2666], ["H", 0.0, 0.3333, 0.2666], ["O", 0.2483, 0.8114, 0.8376], ["Sr", 0.5234, 0.1148, 0.7527], ["Hf", 0.8279, 0.4675, 0.9336], ["O", 0.4928, 0.6582, 0.9081], ["Hf", 0.1435, 0.9821, 0.6859], ["Hf", 0.1723, 0.7914, 0.7447], ["O", 0.9863, 0.9933, 0.9627], ["Hf", 0.4594, 0.8724, 0.8148], ["O", 0.1702, 0.8527, 0.9631], ["O", 0.3028, 0.1622, 0.8549], ["O", 0.501, 0.473, 0.8518], ["Hf", 0.9314, 0.3631, 0.7532], ["O", 0.9792, 0.6677, 0.9106], ["O", 0.5053, 0.163, 0.9047], ["O", 0.8315, 0.8373, 0.9151], ["O", 0.8371, 0.1805, 0.6582], ["O", 0.1595, 0.9741, 0.909], ["O", 0.9874, 0.1542, 0.8998], ["O", 0.865, 0.4847, 0.7194], ["O", 0.6714, 0.3341, 0.66], ["Hf", 0.1801, 0.2149, 0.7548], ["O", 0.4962, 0.5152, 0.9624], ["O", 0.1657, 0.3346, 0.8552], ["O", 0.094, 0.5799, 0.7605], ["O", 0.5163, 0.8332, 0.7085], ["O", 0.2248, 0.6769, 0.7122], ["O", 0.3323, 0.6735, 0.6571], ["O", 0.1973, 0.504, 0.9025], ["O", 0.6691, 0.9854, 0.8028], ["Hf", 0.0056, 0.8385, 0.9364], ["O", 0.1261, 0.8105, 0.7876], ["O", 0.3101, 0.9699, 0.7126], ["Hf", 0.8708, 0.1511, 0.8075], ["O", 0.1817, 0.093, 0.7863], ["O", 0.8259, 0.6586, 0.9621], ["O", 0.839, 0.6569, 0.6587], ["O", 0.426, 0.0421, 0.8054], ["O", 0.538, 0.986, 0.8573], ["Hf", 0.4846, 0.8361, 0.8906], ["Sr", 0.4325, 0.325, 0.6884], ["Hf", 0.3569, 0.5115, 0.867], ["O", 0.1815, 0.8365, 0.6581], ["O", 0.666, 0.4945, 0.911], ["O", 0.8452, 0.3304, 0.9049], ["O", 0.7488, 0.2001, 0.7213], ["O", 0.6387, 0.3099, 0.8544], ["O", 0.3535, 0.3737, 0.9038], ["O", 0.4389, 0.7184, 0.8533], ["O", 0.8348, 0.1577, 0.9634], ["O", 0.7716, 0.7924, 0.709], ["Hf", 0.8336, 0.646, 0.7027], ["O", 0.5988, 0.4312, 0.7898], ["O", 0.9971, 0.988, 0.6582], ["Hf", 0.095, 0.1048, 0.8668], ["O", 0.3007, 0.1293, 0.657], ["O", 0.3767, 0.8492, 0.7609], ["Hf", 0.0199, 0.3731, 0.877], ["O", 0.9715, 0.0743, 0.832], ["Hf", 0.6539, 0.6543, 0.9317], ["Hf", 0.826, 0.3293, 0.6859], ["O", 0.3164, 0.6585, 0.7999], ["Hf", 0.2257, 0.9857, 0.8168], ["Sr", 0.8536, 0.0421, 0.7021], ["Hf", 0.6745, 0.168, 0.8786], ["Hf", 0.1294, 0.7726, 0.8763], ["O", 0.8964, 0.5758, 0.8132], ["O", 0.2929, 0.428, 0.7658], ["Hf", 0.5711, 0.6916, 0.6925], ["O", 0.9675, 0.1873, 0.7636], ["O", 0.662, 0.8327, 0.6576], ["Hf", 0.1866, 0.493, 0.6856], ["O", 0.5437, 0.6779, 0.7577], ["O", 0.7507, 0.2708, 0.7815], ["O", 0.1635, 0.3278, 0.9639], ["O", 0.0049, 0.3878, 0.8012], ["O", 0.0726, 0.9013, 0.8537], ["O", 0.3912, 0.2669, 0.742], ["O", 0.8418, 0.2338, 0.8488], ["Hf", 0.3723, 0.8566, 0.6848], ["O", 0.0639, 0.5623, 0.8581], ["Hf", 0.4784, 0.3172, 0.8794], ["Hf", 0.1002, 0.608, 0.8091], ["O", 0.4819, 0.9931, 0.9625], ["Hf", 0.7268, 0.3927, 0.8131], ["Hf", 0.3504, 0.6454, 0.7529], ["O", 0.6776, 0.3426, 0.9631], ["Hf", 0.5077, 0.4744, 0.7569], ["O", 0.9853, 0.5029, 0.9628], ["O", 0.3342, 0.1592, 0.9627], ["O", 0.6209, 0.5242, 0.7168], ["O", 0.0092, 0.4893, 0.6589], ["O", 0.1864, 0.3469, 0.6572], ["O", 0.025, 0.3552, 0.7117], ["Hf", 0.3003, 0.4812, 0.938], ["O", 0.5132, 0.5325, 0.6578], ["O", 0.6807, 0.8341, 0.9616], ["O", 0.3115, 0.8433, 0.9034], ["O", 0.6717, 0.0025, 0.9072], ["Hf", 0.3557, 0.0263, 0.935], ["O", 0.1236, 0.1174, 0.7141], ["O", 0.0295, 0.8064, 0.7161], ["Hf", 0.8428, 0.0305, 0.9328], ["O", 0.3617, 0.5254, 0.7099], ["O", 0.502, 0.004, 0.6561], ["O", 0.3272, 0.6499, 0.9626]]}, "definitions": "The barrier for holes is the channel's valence edge less the insulator's, and that for electrons is the insulator's conduction edge less the channel's. By our own rule, the glass's valence edge passes over one filled level for every 20 anions, which in oxides usually puts it 0.2 to 0.7 eV under the highest, and with nitrogen can put it further. Its conduction edge passes over up to as many empty levels that are spread over fewer than ten atoms.", "run_times": ["r²SCAN and HSE06 on the channel's crystal (8 atoms): 8 s on 16 vCPUs (Intel Xeon).", "melt, quench and vibrations of the glass with PET-MAD, 6 runs (99 atoms): 795 to 2,281 s each on 4 vCPUs (AMD EPYC, Intel Xeon).", "r²SCAN relaxation of the glass in the DFT code, 6 runs (99 atoms): 167 to 501 s each on 16 vCPUs (AMD EPYC, Intel Xeon).", "levels of the glass in the DFT code, once with HSE06 and twice with dielectric-dependent PBE0, 6 runs (99 atoms): 521 to 1,054 s each on 16 vCPUs (AMD EPYC).", "melt and quench of the insulator on the channel with PET-MAD, 10 runs (273 atoms): 629 to 1,533 s each on 16 vCPUs (AMD EPYC, Intel Xeon).", "r²SCAN relaxation of the stack in the DFT code, 10 runs (369 atoms): 225 to 773 s each on 16 vCPUs (AMD EPYC)."]}